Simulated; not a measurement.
{"formula": "C12H24MnN10O10", "space_group": "P-1", "property": "magnetocrystalline anisotropy and orbital moments", "method": {"name": "r²SCAN with spin–orbit coupling, in the projected form, by second variation", "program": "dft", "known_error": "On insulators with first-row d³ or high-spin d⁵ ions in our tests, it missed the measured anisotropy by up to 0.35 meV per magnetic atom. On eight of those in the DFT code, second variation missed by up to 0.13 meV, which was half of that crystal's measured value, and gave the wrong sign for one with a tiny anisotropy. r²SCAN has no unique form for spins that can tilt. On 60 random magnets with small cells, in the DFT code but with older PAW data and coarser k-meshes, the spin–orbit part in its multicollinear form, which we trust less, differed from the projected form's by a median of 21%, and had the other sign for 6. In the projected form, second variation came within 10% of self-consistent runs for 56 of the 58 of those that had both."}, "notes": ["These values belong to the calculated collinear order, which may well not be the real one, and another order would have others.", "The anisotropy is for 0 K, and includes the dipolar energy.", "The remaining notes are on the crystal's structure and ground state.", "Without a U, the gap in r²SCAN+rVV10 of a compound with moments on an open d shell can be several times too narrow.", "r²SCAN+rVV10 can choose the wrong magnetic order, or give one to a crystal that really has none."], "caution": "Some of these results are doubtful; see the notes after them.", "structure": {"cell": {"a": 7.588, "b": 7.551, "c": 9.66, "alpha": 77.11, "beta": 82.38, "gamma": 66.09}, "sites": [["Mn", "1a", 0, 0, 0], ["C", "2i", 0.1194, 0.5201, 0.7584], ["C", "2i", 0.2135, 0.5237, 0.5063], ["C", "2i", 0.2849, 0.0068, 0.3707], ["C", "2i", 0.355, 0.4279, 0.406], ["C", "2i", 0.4171, 0.2587, 0.6905], ["C", "2i", 0.4863, 0.7426, 0.5517], ["O", "2i", 0.0708, 0.0835, 0.7735], ["O", "2i", 0.0674, 0.675, 0.4792], ["O", "2i", 0.2152, 0.7072, 0.011], ["O", "2i", 0.2225, 0.095, 0.0437], ["O", "2i", 0.4464, 0.1871, 0.8174], ["N", "2i", 0.2563, 0.4294, 0.6475], ["N", "2i", 0.3686, 0.4718, 0.2621], ["N", "2i", 0.3796, 0.8006, 0.667], ["N", "2i", 0.4555, 0.8288, 0.4123], ["N", "2i", 0.4732, 0.6658, 0.7786], ["H", "2i", 0.0016, 0.1857, 0.6953], ["H", "2i", -0.0043, 0.4783, 0.7708], ["H", "2i", 0.0708, 0.6792, 0.727], ["H", "2i", 0.1799, 0.9851, 0.7273], ["H", "2i", 0.1796, 0.9711, 0.3284], ["H", "2i", 0.1913, 0.4726, 0.8578], ["H", "2i", 0.221, 0.0716, 0.464], ["H", "2i", 0.2662, 0.6311, 0.1044], ["H", "2i", 0.2826, 0.1453, 0.9567], ["H", "2i", 0.3244, 0.6816, 0.9399], ["H", "2i", 0.3311, 0.9925, 0.096], ["H", "2i", 0.3262, 0.1104, 0.2898]], "relaxed_in": "r²SCAN+rVV10", "starting_structure": "a measured one from the Crystallography Open Database"}, "values": {"anisotropy_constant_MJ_per_m3": 0.0039, "anisotropy_energy_meV_per_magnetic_atom": 0.012, "easy_axis": "[−0.66 1 −0.30]", "hard_axis": "[0.71 0.84 1]", "direction_is_clear_of_the_known_error": false, "spin_magnetisation_T": 0.12}, "ground_state": {"method": "r²SCAN+rVV10", "program": "dft", "energy_above_hull_meV_per_atom": 164, "magnetic_order": "ferromagnetic", "kind_of_order_is_decided_in_this_method": false}, "notes_on_the_results": {"notes": ["Spin–orbit coupling is added to the collinear state by second variation. In r²SCAN the spin moments within atomic spheres are Mn 4.26 μB. Without spin–orbit coupling, and on a rough k-mesh, the gap is about 2.0 eV.", "The easiest direction comes out as [−0.66 1 −0.30]. Spins along [1 0.13 −0.71] cost 0.0121 meV per magnetic atom more, and along [0.71 0.84 1], the hardest, 0.0236. The barrier between the first two is K = 0.0039 MJ/m³. K is less than semilocal functionals usually miss by in an insulator, so which direction is easier isn't settled.", "In meV per magnetic atom, the energy along [1 0.13 −0.71] less that along [−0.66 1 −0.30] is made of +0.0092 from spin–orbit coupling in second variation and +0.0028 from the dipolar fields between the atoms (without a sample's shape). Half the change in each element's spin–orbit energy is Mn +0.0086, C +0.0000, O +0.0010, N +0.0000, H +0.0000. That splits what two elements cause together equally between them, and would add up to the first part if second order were exact.", "Orbital moments projected on orthogonalised (Löwdin) atomic orbitals are all under 0.002 μB.", "The anisotropy field 2|K|/M would be 0.083 T and the hardness 0.59, but no field, magnetic hardness or energy product is given as a value, since K's sign isn't settled.", "The dipolar part is summed over the spin density of the run without spin–orbit coupling. It leaves out each atom's field on itself, taking an atom to be all the points that lie nearest to it. With touching spheres as the atoms, it would be −0.0001 meV per magnetic atom, in place of +0.0028.", "In its projected form, r²SCAN sees the spin density only along the direction that is being tested, so a tilt of the spins away from that direction has no exchange field.", "The finest k-mesh has 216 points, with a smearing of 0.05 eV. The directions are compared by their free energies at that smearing. The PAW data and the cutoff, of 594 eV, are the defaults of the DFT code.", "The remaining notes are on the crystal's structure and ground state.", "Its volume ends 8% smaller and its cell's b ends 7% shorter than in the measured structure from which it began. The calculation leaves out thermal and zero-point expansion.", "The magnetic order is undecided, since the lowest states are too close to rank with confidence. The spins lie 7.6 Å or more apart and hardly couple, so they would be paramagnetic at all but the lowest temperatures."]}, "run_times": {"this_property": ["r²SCAN single point (57 atoms, 3×3×3 k-mesh, spin-polarised): 21 s on 8 vCPUs (Intel Xeon).", "NumPy and SciPy, dipolar sum over the spin density: 40 s on 8 vCPUs (Intel Xeon).", "r²SCAN single point with force-theorem magnetic anisotropy, continued from the converged state (57 atoms, 3×3×3 k-mesh, 6×6×6 k-mesh for the non-self-consistent bands, spin-polarised): 3.3 min on 8 vCPUs (Intel Xeon).", "Together these used 34 vCPU-minutes."]}}